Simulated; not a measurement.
{"formula": "Nb2CAs", "space_group": "P6_3/mmc", "property": "sound speeds, the Debye temperature, and rough estimates of the thermal conductivity", "method": {"name": "Christoffel's equation for sound, starting from the crystal as relaxed in r²SCAN+D4", "program": "dft", "run_in": "r²SCAN+D4", "by_quantity": ["Debye temperature, longitudinal speed of sound, transverse speed of sound: r²SCAN+D4, from the elastic constants"], "in_general": "The elastic constants, from strained cells in the ground state's own method, give the speeds and the Debye temperature. Cahill's model gives the conductivity of a glass, and Slack's formula a rough one for the crystal, with no scattering calculated and the anharmonicity guessed from Poisson's ratio. In our test on 51 measured crystals, with r²SCAN's elastic constants, Slack's was typically off by a factor of 2.6, either way. The ground state's own program gives the stresses. Our own scripts fit the elastic constants to them, and apply the published formulas."}, "structure": {"cell": {"a": 3.335, "c": 11.864}, "sites": [["Nb", "4f", "1/3", "2/3", 0.5944], ["C", "2a", 0, 0, 0], ["As", "2c", "1/3", "2/3", 0.25]], "relaxed_in": "r²SCAN+D4", "starting_structure": "a calculated one from the Materials Project"}, "values": {"longitudinal_sound_speed_of_a_polycrystal_in_km/s": 7.07, "shear_sound_speed_of_a_polycrystal_in_km/s": 4.08, "Debye_mean_of_the_sound_speeds_in_km/s": 4.51, "highest_sound_speed_in_any_direction_in_km/s": 7.45, "lowest_sound_speed_in_any_direction_in_km/s": 3.58, "acoustic_impedance_of_a_polycrystal_in_MRayl": 56.0, "Debye_temperature_from_the_elastic_constants_in_K": 553, "least_lattice_thermal_conductivity_at_300_K_by_Cahill's_model_in_W/(m_K)": 1.18, "lattice_thermal_conductivity_at_300_K_by_Slack's_formula_in_W/(m_K)": null}, "notes_on_the_results": {"notes": ["Sound, from the elastic constants by the DFT code's r²SCAN+D4: in a polycrystal 7.07 km/s lengthwise and 4.08 in shear, from a bulk modulus of 220 GPa, a shear modulus of 132 GPa and a density of 7.93 g/cm³. Its acoustic impedance is 56.0 MRayl.", "The three waves' speeds in km/s are 6.69, 4.70 and 3.84 along a; 6.91, 4.70 and 4.70 along c. Over all directions they range from 3.58 to 7.45.", "Debye temperature: 553 K, from a mean speed of 4.51 km/s, which is over the single crystal's directions and weights the slowest waves most.", "Cahill's model gives 1.18 W/(m K) at 300 K for the conductivity that its lattice would have as a glass, which is roughly the least that it could have.", "In r²SCAN+D4 it is a metal, whose electrons carry and scatter heat, so Slack's estimate is left out.", "A scan of these strained cells with the program dftd4 found no sharp step in D4."]}, "run_times": {"this_calculation": ["r²SCAN+D4 relaxation in a fixed cell for the elastic constants, 5 runs (8 atoms, 2,400 k-points): from 13 s (1 step) to 2.4 min (5 steps) on 16 vCPUs, summing to 4.3 min.", "dftd4, D4 dispersion coefficients under strain (8 atoms): 1 s on 4 vCPUs (AMD EPYC).", "Together these used 69 vCPU-minutes."]}}